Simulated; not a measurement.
{"formula": "IrNb4S8", "space_group": "P6_3/mmc", "property": "electric field gradients and quadrupole couplings", "method": {"name": "r²SCAN", "program": "dft", "known_error": "In our tests on 74 crystals, 83 quadrupole couplings of various elements lay typically 10% from the measured ones, and within 25% four times in five, though small ones can be far off."}, "notes": ["Spin–orbit coupling is left out, which can move the gradients at and beside Ir. In our tests it moved some heavy elements' by next to nothing, and Bi's in Bi₂Se₃ by over half."], "caution": "Some of these results are doubtful; see the notes after them.", "structure": {"cell": {"a": 6.68, "c": 11.958}, "sites": [["Ir", "2a", 0, 0, 0], ["Nb", "2b", 0, 0, 0.25], ["Nb", "6h", 0.4915, 0.983, 0.25], ["S", "4f", "1/3", "2/3", 0.1148], ["S", "12k", 0.1663, 0.3326, 0.6202]], "relaxed_in": "r²SCAN", "starting_structure": "a guess, made by putting other elements into another crystal's structure, and relaxing or resizing it with learned potentials"}, "values": {"sites": null}, "ground_state": {"method": "r²SCAN", "program": "dft", "energy_above_hull_meV_per_atom": 0, "magnetic_order": "none"}, "notes_on_the_results": {"notes": ["The gradients are for atoms at rest. Vzz is the tensor's principal value of largest size, in 10²¹ V/m², and η its asymmetry. C_Q is the size of eQVzz/h, for ¹⁹¹Ir, which has spin 3/2 and Q = +816 mb (Stone, IAEA, INDC(NDS)-0833, 2021). A site's number counts its element's sites in the structure's order. None is given as a value, since a gradient at Ir didn't settle.", "The gradient at Ir didn't settle, since its Vzz of about −0.37 changes by 0.14 on a coarser mesh of k-points.", "Vzz at other sites: Nb1 −1.48, Nb2 −2.84, S1 −2.80, S2 +7.82.", "At another element's site that isn't called unsure, a coarser mesh of k-points may change the gradient by up to a quarter, or by 0.04 × 10²¹ V/m² where it is small."]}, "run_times": {"this_property": ["r²SCAN single point with electric field gradients (26 atoms, 320 k-points, 800 eV cutoff): 32 s on 16 vCPUs (AMD EPYC).", "r²SCAN single point with electric field gradients (26 atoms, 144 k-points, 800 eV cutoff): 1.8 min on 4 vCPUs (AMD EPYC).", "Together these used 16 vCPU-minutes."]}}